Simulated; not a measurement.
{"material": "amorphous Si₆₄Al₂₇Ti₉ oxide", "nominal_atomic_percent": {"Al": 9.42, "O": 65.1, "Si": 22.34, "Ti": 3.14}, "how_its_cells_were_made": "The learned potential PET-MAD-S 1.6 cooled 6 melts of about 102 atoms (starting temperature 4100 to 4400 K) at 90 to 97 K/ps, with its pressure corrected to DFT's, to 45% of their starting temperature, and then to 300 K in a few ps. VASP, in r²SCAN+rVV10 without spin, then relaxed each glass's atoms and volume at 0 K. Springs kept the hot anions from pairing. So fast a quench leaves more disorder than a real glass has, and the composition may really crystallise or unmix.", "cell": "Number 3 of 6. One cell's values scatter about the glass's.", "atoms_in_the_cell": {"Al": 10, "O": 67, "Si": 23, "Ti": 3}, "structure": {"method": "A learned potential's quench, last relaxed in r²SCAN+rVV10 by our DFT code.", "cubic_cell_side_angstrom": 11.386, "positions_angstrom": {"Al": [[10.8, 10.75, 1.95], [6.58, 3.21, 6.8], [6.25, 1.54, 8.71], [5.66, 10.79, 10.28], [8.45, 0.47, 2.76], [8.62, 0.91, 10.68], [7.91, 0.57, 6.03], [3.18, 0.17, 5.08], [8.72, 3.63, 9.37], [7.54, 2.59, 0.94]], "O": [[2.47, 2.7, 7.52], [2.18, 3.81, 2.55], [1.36, 6.16, 5.17], [4.62, 2.34, 9.06], [8.07, 0.82, 1.07], [7.21, 6.94, 10.77], [10.44, 7.19, 4.76], [5.97, 2.81, 0.33], [0.73, 6.4, 9.42], [4.92, 11.09, 5.12], [6.3, 6.11, 3.9], [9.29, 0.71, 6.96], [0.34, 1.04, 7.67], [4.62, 6.91, 8.74], [9.74, 3.18, 4.15], [2.95, 6.52, 10.77], [0.1, 9.53, 5.28], [0.22, 5.66, 2.83], [7.66, 3.1, 2.59], [4.51, 8.88, 6.98], [7.03, 0.55, 9.98], [6.98, 9.43, 7.88], [3.71, 6.4, 6.3], [3.19, 1.64, 4.12], [7.12, 7.35, 6.15], [6.87, 10.5, 3.02], [2.62, 10.01, 4.54], [1.05, 5.06, 0.4], [5.08, 5.05, 10.69], [8.41, 7.31, 8.42], [4.49, 0.29, 11.22], [4.95, 3.74, 6.91], [5.15, 11.22, 8.6], [10.72, 10.02, 0.4], [9.67, 7.79, 10.68], [7.19, 3.15, 8.49], [9.93, 2.86, 8.42], [0.79, 10.6, 2.88], [9.19, 8.9, 6.44], [5.46, 7.4, 1.36], [8.02, 8.09, 3.7], [2.9, 4.11, 5.0], [7.41, 3.6, 5.35], [9.84, 0.49, 9.56], [2.33, 7.97, 8.01], [7.68, 8.79, 1.12], [7.14, 10.41, 5.61], [9.26, 10.21, 2.71], [3.3, 4.69, 8.84], [1.12, 8.07, 3.38], [2.27, 0.89, 9.4], [3.4, 3.1, 0.08], [3.51, 6.35, 3.67], [0.7, 7.7, 0.3], [2.74, 0.27, 6.76], [6.54, 1.34, 6.91], [8.58, 2.7, 10.9], [4.82, 4.58, 1.87], [11.27, 7.62, 7.2], [5.81, 9.19, 10.77], [5.63, 8.63, 4.34], [10.23, 1.03, 2.63], [8.01, 1.24, 4.33], [0.77, 2.42, 4.17], [11.13, 3.3, 1.86], [8.98, 5.25, 9.86], [0.3, 8.98, 9.45]], "Si": [[0.81, 7.76, 8.5], [1.93, 1.17, 7.81], [10.2, 1.29, 8.17], [6.03, 10.2, 4.42], [10.61, 8.34, 5.92], [6.48, 8.05, 0.27], [11.01, 8.68, 10.92], [1.2, 9.56, 4.03], [0.42, 6.75, 3.99], [7.94, 8.26, 7.25], [8.15, 2.94, 4.11], [1.34, 6.41, 10.94], [4.8, 3.88, 0.41], [6.78, 7.47, 4.59], [2.91, 5.73, 5.05], [8.61, 6.79, 9.94], [3.77, 7.52, 7.48], [2.32, 2.97, 3.97], [7.96, 9.23, 2.6], [10.85, 2.46, 3.22], [4.01, 5.81, 9.77], [3.82, 3.42, 7.99], [0.85, 4.49, 1.89]], "Ti": [[4.97, 6.18, 2.63], [3.55, 1.56, 10.48], [5.56, 10.3, 7.12]]}}, "density": {"method": "The volume that VASP's r²SCAN+rVV10 gave after the learned potential's quench.", "known_error": "It was 4% from the measured density (root mean square) in 45 oxide glasses and dense films.", "g_per_cm3": 2.4}, "thermal_conductivity": {"method": "Calculated by the harmonic theory of Allen and Feldman, in r²SCAN+rVV10 without spin, by our plane-wave PAW DFT code. That relaxed the cell's atoms again at its volume, to 0.003 eV/Å, and found its force constants by perturbation theory, at 500 eV and Γ. They were interpolated to 4×4×4 wavevectors, with the long-ranged forces of the Born charges. A mode's diffusivity sums its couplings to the others by the heat flux, and we gave that sum's delta function a Gaussian's standard deviation of 1.4 meV, which is four spacings of the lower half of the modes. The modes have Bose–Einstein statistics, and the structure is frozen at every temperature. Anharmonicity, the long free paths of sound waves, any electrons' heat and a film's interfaces are left out.", "known_error": "It usually reads low, and it failed its check on films. For about 55 bulk oxide glasses at room temperature, it gave a median 0.8 of the measured value, and 0.65 to 1.1 for eight in ten. About a quarter of those were measured as diffusivities, which we multiplied by our own heat capacities. For 19 oxide and nitride films the median was 0.8 too, but that range was 0.5 to 1.6, and it predicted the changes between one laboratory's films no better than assuming none. In–Zn and In–Ga–Zn oxides read 0.45 to 0.75, and no oxide of Hf or Zr could be checked. Other temperatures are nearly unchecked, and the cold values can be much lower still, as Si₃N₄'s was at 100 K.", "at_300_k_w_per_m_k": 0.853, "along_x_y_and_z_at_300_k_w_per_m_k": [0.845, 0.718, 0.996], "by_temperature_w_per_m_k": {"100 K": 0.416, "150 K": 0.581, "200 K": 0.699, "250 K": 0.786, "300 K": 0.853, "400 K": 0.946, "500 K": 1.0, "600 K": 1.04}}, "dielectric_response": {"method": "Perturbation theory in r²SCAN+rVV10 by our DFT code, on a shifted 2×2×2 mesh, with the ions' part from the harmonic modes at Γ. One soft mode can dominate that part in a cell.", "known_error": "These weren't themselves checked against measurements. In 356 oxide cells both constants were a median 2% above those of a method in VASP, whose static constant erred by about 25% against measured oxides. That one was 1.6 to 1.8 times too high for five of nine films with much La or Zr, and only 0.4 to 0.6 of the four highest measured constants, those of Nb₂O₅, SrTa₂O₆, LaLuO₃ and a bismuth borate.", "electronic_dielectric_constant": 2.36, "static_dielectric_constant": 4.58, "mean_born_charges_e": {"Al": 2.63, "O": -1.66, "Si": 3.23, "Ti": 3.61}}, "run_times": ["r²SCAN+rVV10 relaxation, perturbation theory with a field and Allen–Feldman sums in our DFT code (103 atoms): 525 s on 16 vCPUs (AMD EPYC)."]}